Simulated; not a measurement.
{"formula": "CsVO2(NO3)2", "space_group": "P2_12_12_1", "property": "Bader charges", "method": {"name": "r²SCAN, with Bader's analysis of the density", "program": "our DFT code", "known_error": "In our tests on over 100 crystals, our DFT code's and VASP's mean charges of an element differed by 0.01 e in the median, and by about 0.3 e at most, in perchlorates, where our DFT code's match a calculation with all the electrons."}, "notes": ["Sites are numbered by element in the order of the structure's list, and are given only where an element's atoms differ by 0.05 e or more.", "A Bader charge is not an oxidation state: in a salt it's usually smaller, and in an alloy it also counts how the atoms share the space.", "Our own script averages the atoms' charges, and gives any maximum of the density on a bond between two like atoms of a non-metal or metalloid to those atoms.", "The remaining notes are on the crystal's structure and ground state.", "The gap in r²SCAN is typically 20 to 30% too narrow, by our tests."], "structure": {"cell": {"a": 6.487, "b": 7.883, "c": 15.375}, "sites": [["Cs", "4a", 0.2475, 0.1425, 0.156], ["V", "4a", 0.1685, 0.6858, 0.9755], ["N", "4a", 0.1306, 0.0091, 0.8891], ["N", "4a", 0.1319, 0.6176, 0.1567], ["O", "4a", 0.1023, 0.7711, 0.1547], ["O", "4a", 0.1072, 0.0551, 0.9647], ["O", "4a", 0.1019, 0.2112, 0.5146], ["O", "4a", 0.1218, 0.1024, 0.8255], ["O", "4a", 0.1269, 0.5296, 0.2222], ["O", "4a", 0.1671, 0.8477, 0.8737], ["O", "4a", 0.1706, 0.539, 0.0828], ["O", "4a", 0.2142, 0.5289, 0.9153]], "relaxed_in": "r²SCAN", "starting_structure": "a calculated one from the Materials Project"}, "values": {"mean_charges_e": {"Cs": 0.95, "V": 2.3, "N": 0.89, "O": -0.63}, "charges_of_unlike_sites_e": {"O1": -0.51, "O2": -0.52, "O3": -1.03, "O4": -0.5, "O5": -0.49, "O6": -0.64, "O7": -0.64, "O8": -0.71}, "mean_basin_volumes_Å3": {"Cs": 37.5, "V": 7.0, "N": 5.8, "O": 16.1}}, "ground_state": {"method": "r²SCAN", "program": "our DFT code", "energy_above_hull_meV_per_atom": 0, "magnetic_order": "none"}, "notes_on_the_results": {"notes": ["The basins leave out 6% of the cell, where the density is under 0.001 electrons per bohr³."]}, "run_times": {"this_property": ["Our DFT code, r²SCAN single point with Bader charges (48 atoms, 48 k-points): 55 s on 16 vCPUs (Intel Xeon)."]}}